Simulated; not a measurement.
{"formula": "CaLaNiFeO6", "space_group": "Pc", "property": "Bader charges", "method": {"name": "r²SCAN+U (U = 2.4 eV on Ni and 2.5 eV on Fe), with Bader's analysis of the density", "program": "our DFT code", "known_error": "In our tests on over 100 crystals, our DFT code's and VASP's mean charges of an element differed by 0.01 e in the median, and by about 0.3 e at most, in perchlorates, where our DFT code's match a calculation with all the electrons."}, "notes": ["A Bader charge is not an oxidation state: in a salt it's usually smaller, and in an alloy it also counts how the atoms share the space.", "Our own script averages the atoms' charges, and gives any maximum of the density on a bond between two like atoms of a non-metal or metalloid to those atoms.", "Electrons between the atoms, as in an electride, count as an atom's unless the density has a maximum there.", "The remaining notes are on the crystal's structure and ground state.", "r²SCAN+U can choose the wrong magnetic order, or give one to a crystal that really has none."], "caution": "The crystal's structure or ground state is in some doubt; see the notes after the results.", "values": {"mean_charges_e": {"Ca": 1.62, "La": 2.18, "Ni": 1.42, "Fe": 1.97, "O": -1.2}, "mean_basin_volumes_Å3": {"Ca": 11.4, "La": 16.7, "Ni": 7.7, "Fe": 6.4, "O": 11.5}}, "structure": {"cell": {"a": 5.405, "b": 5.4, "c": 9.333, "beta": 125.29}, "sites": [["Ca", "2a", 0, 0.2135, 0], ["La", "2a", 0.4894, 0.2725, 0.5005], ["Ni", "2a", 0.7422, 0.2516, 0.2498], ["Fe", "2a", 0.2431, 0.2501, 0.7508], ["O", "2a", 0.0037, 0.4606, 0.7875], ["O", "2a", 0.0567, 0.0215, 0.2815], ["O", "2a", 0.4146, 0.4732, 0.2128], ["O", "2a", 0.4817, 0.0312, 0.7196], ["O", "2a", 0.5572, 0.2576, 0.9939], ["O", "2a", 0.9408, 0.2375, 0.5064]], "relaxed_in": "r²SCAN+U (U = 2.4 eV on Ni and 2.5 eV on Fe)", "starting_structure": "a calculated one from the Materials Project"}, "ground_state": {"method": "r²SCAN+U", "program": "our DFT code", "energy_above_hull_meV_per_atom": 0, "magnetic_order": "ferromagnetic"}, "notes_on_the_results": {"notes": ["The remaining notes are on the crystal's structure and ground state.", "The crystal comes out as a metal with its U, which suits insulators: a U favours moments, and an order of charges or orbitals that would open a gap can be missed."]}, "run_times": {"this_property": ["Our DFT code, r²SCAN+U single point with Bader charges (20 atoms, 392 k-points, spin-polarised): 2.6 min on 16 vCPUs (AMD EPYC)."]}}